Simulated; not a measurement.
{"formula": "CrAs", "space_group": "P6_3/mmc", "property": "the elastic constants, and the bulk, shear and Young's moduli", "method": {"name": "small strains, starting from the crystal as relaxed in vdW-DF2", "program": "VASP 6.6.1", "run_in": "vdW-DF2", "as_run": ["VASP strained the relaxed crystal, in vdW-DF2."], "in_general": "The cell is strained slightly along each independent direction, its atoms are relaxed, and the elastic constants are read from the stresses, in the ground state's own method and magnetic order. The moduli are Hill's means for a dense polycrystal at 0 K. They say how a perfect crystal gives at first, and nothing of when it yields or breaks. Our DFT code, VASP or ABINIT gives the forces and stresses, and our own scripts fit the constants to them. Outside our DFT code they also relax the atoms, and they correct VASP's stress for its cutoff."}, "notes": ["VASP strained the relaxed crystal, in vdW-DF2."], "values": {"bulk_modulus_in_GPa": 80, "shear_modulus_in_GPa": 54, "Young's_modulus_in_GPa": 132}, "structure": {"cell": {"a": 3.883, "c": 5.527}, "sites": [["Cr", "2a", 0, 0, 0], ["As", "2c", "1/3", "2/3", 0.25]], "relaxed_in": "vdW-DF2", "starting_structure": "a measured one from the Crystallography Open Database"}, "notes_on_the_results": {"notes": ["Elastic constants in GPa (atoms relaxed under strains of about 2%, x along a and y in the plane of a and b, averaged over magnetic domains): C₁₁ = 147, C₁₂ = 49.4, C₁₃ = 54.8, C₃₃ = 114, C₄₄ = 75.3.", "A polycrystal, by Hill's mean: bulk modulus 80.2 GPa, shear modulus 53.9 GPa, Young's modulus 132 GPa, Poisson's ratio 0.23."]}, "run_times": {"this_calculation": ["The learned potential PET-OMat, finite-difference Hessian to precondition DFT's relaxation, 7 runs (8 atoms): 7 s each on 4 vCPUs (Intel Xeon), summing to 49 s.", "VASP, vdW-DF2 relaxation in a fixed cell for the elastic constants, 7 runs (8 atoms, 2,040 k-points, spin-polarised): from 48 min (2 steps) to 2.3 h (3 steps) on 16 vCPUs, summing to 12 h.", "Together these used 200 vCPU-hours."]}}